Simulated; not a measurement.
{"kind": "a ferroelectric domain wall in a random alloy", "material": "Zr₀.₉₈₂Si₀.₀₁₈O₂", "phase": "the polar orthorhombic phase (Pca2₁), with its long axis a, its polar and spacer layers of oxygen stacked along b, and its polar axis c. Its non-polar parent is taken as the cubic fluorite", "condition": "on its own relaxed lattice", "wall": "180° wall on (010), with the tetragonal pattern reversed and the polar layers in register, which is locally Pbca", "domains": "B is A under the operation (a,b,−c) about a cation's site of the cubic fluorite. The tetragonal pattern is the oxygen columns' alternating shift along a.", "route": "As the wall moves, the threefold oxygens pass through the cations' plane, into the next tetrahedron along c. A layer that is half switched shears towards the monoclinic phase, and isn't counted as a form of this wall.", "method": "Plane-wave PAW DFT at 0 K, with no applied field and no zero-point energy, in the DFT code, whose builds are named with the runs below. The main method is r²SCAN+rVV10, on whose forces the structures were relaxed. The periodic cell has 168 sites and two walls, and is 35 Å long. It holds one random arrangement (number 1), with the guests spread evenly over the planes, and its lattice is the single domain's, relaxed in the host's shape. The wall's energy is the mean of four walls, from two cells in which the domains have changed places, so that the alloy's local preference for either domain cancels. One wall was then put at four places, 5.1 Å apart, which climbing elastic bands join. The learned potential PET-MAD proposed starts and steps. It relaxed 6 shaken copies of each single domain, 11 of each place of the wall and several starting paths for each band, and DFT tried the lowest. A copy of a single domain in which a row had reversed wasn't counted, though in a rich alloy one can be lower. The values in r²SCAN, PBEsol, LDA and HSE06 are single points on the main method's structures, stretched as each one's lattice of the pure host is, which tend to agree better than separate relaxations would. In a rich alloy the pure host's stretch leaves the other methods under stress. The DFT code's energies are on a shifted 2×2×1 k-mesh, at a cutoff of 540 eV (510 in HSE06). Its search for lower electronic states was on for each of those points, which were closed shells, without spin.", "numerical_checks": "One arrangement in a small cell is only a sample. Along one series of AlScN the wall's energy strayed from a smooth trend by up to about 20%. Barriers hold only for the cell that is named, since in AlN eight lone defects' effects on one changed by 100% of their mean size, on average, in a cell of twice the area.", "series": ["The 180° wall on (010), with the tetragonal pattern reversed and the polar layers in register, which is locally Pbca, moving so that the threefold oxygens pass through the cations' plane, into the next tetrahedron along c, in ZrO₂ alloyed with Si, in arrangement 1, changing the share of its Zr that is replaced", "The 180° wall on (010), with the tetragonal pattern reversed and the polar layers in register, which is locally Pbca, moving so that the threefold oxygens pass through the cations' plane, into the next tetrahedron along c, in ZrO₂ with about 2% of its Zr replaced, in arrangement 1, changing the guests"], "lab_check": "No measured wall energy, barrier or binding energy was found for HfO₂ or ZrO₂, so these values are unchecked. Of the first twelve 180° walls calculated in Hf₀.₅Zr₀.₅O₂, the main method's lowest is the one that is locally Pbca, which is the one that has been imaged (PMC8814215). That is a weak test, since earlier calculations agree. A preprint's line scans find more La at two of HfO₂'s walls than in the domains (arXiv:2603.15041), and our mark, set beforehand, was that La paired with a vacancy binds by over 0.05 eV at more than half of the walls. It does so at four of the six that were calculated, one of them by only 0.07 eV, and the other two give no binding, since the vacancy hops. That too is weak, as it tests only a sign, and our rule for telling a hop was settled after those runs.", "doubts": ["Some of these results are doubtful; see the notes after them."], "wall_energy_mJ_per_m2": {"r²SCAN+rVV10": -20, "r²SCAN": -3, "PBEsol": -14, "LDA": -28, "HSE06": 8}, "agreement": "The methods disagree on the sign of the wall's energy, and span 129% of the largest value.", "frame": "The wall lies in the xy plane, with the domain A above it and B below, and a step moves it upwards, so that B grows. From the non-polar parent, A's cations are shifted against its anions towards +x, and B's towards −x, and at a 90° wall both towards +z as well. A row is a line of atoms along x.", "steps": [{"band": 1, "cations_beside_the_oxygens_that_move": {"Zr": 8}, "barrier_upwards_and_downwards_eV": {"r²SCAN+rVV10": [0.726, 0.655], "r²SCAN": [0.762, 0.681], "PBEsol": [0.708, 0.661], "LDA": [0.743, 0.707], "HSE06": [0.843, 0.764]}}, {"band": 2, "cations_beside_the_oxygens_that_move": {"Zr": 7, "Si": 1}, "barrier_upwards_and_downwards_eV": {"r²SCAN+rVV10": [0.908, 0.328], "r²SCAN": [0.994, 0.445], "PBEsol": [0.824, 0.175], "LDA": [0.764, 0.092], "HSE06": [1.085, 0.492]}}], "in_r²SCAN+rVV10": {"lattice_Å": {"a": 5.28, "b": 5.052, "c": 5.076}, "shift_between_the_domains_as_a_share_of_the_pure_host's": 1.039, "wall's_area_in_the_cell_Å2": 53.6, "pure_host's_wall_energy_mJ_per_m2": -23, "bonds_and_charges": {"about": "An ion's neighbours are the counter-ions within 1.27 times the mean of its three shortest bonds.", "in_a_single_domain": {"O": {"least_and_most_Bader_charge": [-1.53, -1.27]}, "Zr": {"ions_by_number_of_neighbours": {"6": 2, "7": 53}, "shortest_mean_longest_bond_Å": [1.977, 2.16, 2.423], "least_and_most_Bader_charge": [2.68, 2.7]}, "Si": {"ions_by_number_of_neighbours": {"5": 1}, "shortest_mean_longest_bond_Å": [1.714, 1.792, 1.898], "least_and_most_Bader_charge": [3.29, 3.29]}}, "within_2.9_Å_of_the_walls": {"O": {"least_and_most_Bader_charge": [-1.51, -1.33]}, "Zr": {"ions_by_number_of_neighbours": {"7": 16}, "shortest_mean_longest_bond_Å": [1.996, 2.16, 2.338], "least_and_most_Bader_charge": [2.69, 2.69]}}}, "about_the_shift_between_the_domains": "It's the oxygens' travel on this route, which grows as the polar distortion weakens."}, "gap_on_the_k-mesh,_which_misses_Γ,_in_a_single_domain_and_with_the_walls_eV": {"r²SCAN+rVV10": [4.38, 4.27], "HSE06": [5.5, 5.39]}, "structure_in_r²SCAN+rVV10": {"about": "The atoms within 2.9 Å of the plane where the domains were joined, in Å.", "cell": [[5.076, 5.28, 0.0], [-5.076, 5.28, 0.0], [0.154, 0.033, 35.278]], "atoms": ["O -0.668 1.938 -2.113", "O -3.217 5.935 -2.106", "O -0.649 4.589 -2.876", "O 1.874 3.296 -2.876", "O -0.668 7.228 -2.097", "O -3.204 0.651 -2.113", "O -5.757 4.565 -2.838", "O -3.191 3.295 -2.880", "Zr -0.039 0.160 -1.123", "Zr 2.516 2.445 -1.150", "Zr -0.004 5.436 -1.134", "Zr -2.552 2.438 -1.141", "O 1.250 1.362 0.226", "O -1.287 6.534 0.253", "O 1.225 3.872 -0.186", "O 3.729 3.997 -0.087", "O 1.260 6.642 0.236", "O -1.288 1.259 0.251", "O -3.864 3.879 -0.213", "O -1.316 4.002 -0.214", "Zr -0.022 2.811 1.186", "Zr -2.596 5.094 1.147", "Zr -0.054 8.075 1.186", "Zr 2.492 5.089 1.279", "O 0.585 4.662 2.114", "O 3.116 3.278 2.451", "O 0.758 7.260 2.817", "O -1.791 0.733 2.876", "O -4.452 4.595 2.108", "O -1.835 3.400 2.185"]}, "notes_on_the_results": {"doubts": ["Band 3 has more humps than its images resolve, so a lower form or path may have been missed."]}, "run_times": ["r²SCAN+rVV10 relaxation of the unit cell, with starts or steps proposed by the learned potential PET-MAD, and its Berry phases (12 atoms): 42 s on 8 vCPUs (AMD EPYC).", "r²SCAN+rVV10 relaxations and elastic bands of a clean wall in the DFT code, with starts or steps proposed by the learned potential PET-MAD and a rough term for long-range fields (84 atoms): 971 s on 16 vCPUs (AMD EPYC).", "r²SCAN+rVV10 single points, with a search for lower electronic states, 2 runs (84 to 168 atoms): 196 to 991 s each on 16 vCPUs (AMD EPYC).", "r²SCAN+rVV10 relaxations of the alloy's two single domains, in the DFT code, with starts or steps proposed by the learned potential PET-MAD (168 atoms): 267 s on 16 vCPUs (AMD EPYC).", "r²SCAN+rVV10 relaxations of the alloy with the wall at one place, in the DFT code, with starts or steps proposed by the learned potential PET-MAD, 5 runs (168 atoms): 203 to 808 s each on 16 vCPUs (Intel Xeon).", "r²SCAN+rVV10 elastic bands of one step of the wall, in the DFT code, with starts or steps proposed by the learned potential PET-MAD, 3 runs (168 atoms): 1,191 to 2,427 s each on 16 vCPUs (AMD EPYC, Intel Xeon, Intel Xeon 6975P-C).", "r²SCAN relaxation of the unit cell, with starts or steps proposed by the learned potential PET-MAD, and its Berry phases (12 atoms): 49 s on 8 vCPUs (AMD EPYC).", "r²SCAN single points, with a search for lower electronic states (168 atoms): 1,750 s on 16 vCPUs (Intel Xeon).", "PBEsol relaxation of the unit cell, with starts or steps proposed by the learned potential PET-MAD, and its Berry phases (12 atoms): 51 s on 8 vCPUs (AMD EPYC).", "PBEsol single points, with a search for lower electronic states (168 atoms): 280 s on 16 vCPUs (AMD EPYC).", "LDA relaxation of the unit cell, with starts or steps proposed by the learned potential PET-MAD, and its Berry phases (12 atoms): 42 s on 8 vCPUs (AMD EPYC).", "LDA single points, with a search for lower electronic states (168 atoms): 250 s on 16 vCPUs (AMD EPYC).", "HSE06 relaxation of the unit cell, with starts or steps proposed by the learned potential PET-MAD (12 atoms): 51 s on 8 vCPUs (AMD EPYC).", "HSE06 single points, with a search for lower electronic states (168 atoms): 9,640 s on 16 vCPUs (Intel Xeon)."]}